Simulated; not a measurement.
{"material": "amorphous Zr₈₅La₁₅ oxynitride with 30% N", "nominal_atomic_percent": {"La": 5.61, "N": 18.78, "O": 43.82, "Zr": 31.79}, "how_its_cells_were_made": "The learned potential PET-MAD-S 1.6 cooled 6 melts of about 100 atoms (starting temperature 3800 to 4100 K) at 83 to 270 K/ps, with its pressure corrected to DFT's, to 45% of their starting temperature, and then to 300 K in a few ps. VASP, in r²SCAN+rVV10 without spin, then relaxed each glass's atoms and volume at 0 K. Springs kept the hot anions from pairing. So fast a quench leaves more disorder than a real glass has, and the composition may really crystallise or unmix.", "cell": "Number 3 of 6. One cell's values scatter about the glass's.", "atoms_in_the_cell": {"La": 6, "N": 20, "O": 45, "Zr": 33}, "structure": {"method": "A learned potential's quench, last relaxed in r²SCAN+rVV10 by our DFT code.", "cubic_cell_side_angstrom": 11.29, "positions_angstrom": {"La": [[1.86, 11.16, 3.81], [0.52, 7.64, 4.72], [1.14, 8.71, 1.05], [7.33, 9.31, 10.57], [2.8, 5.6, 10.97], [2.08, 2.06, 0.81]], "N": [[3.93, 4.41, 6.46], [1.98, 3.36, 10.09], [8.82, 10.04, 1.17], [5.16, 6.76, 3.74], [7.86, 5.49, 8.39], [2.12, 2.44, 7.04], [9.39, 1.43, 2.07], [9.34, 4.1, 2.88], [7.13, 6.59, 10.82], [5.92, 9.54, 5.62], [10.53, 2.45, 8.2], [6.35, 4.26, 1.2], [8.84, 4.0, 10.92], [3.43, 0.54, 5.6], [1.73, 7.8, 10.1], [1.47, 6.46, 2.03], [4.93, 4.79, 9.55], [7.38, 6.85, 5.5], [7.94, 0.62, 4.45], [4.91, 6.99, 7.04]], "O": [[0.84, 0.15, 1.73], [4.31, 1.8, 8.52], [2.17, 5.5, 8.46], [6.5, 8.49, 1.75], [8.71, 0.04, 9.79], [3.26, 1.76, 3.01], [6.71, 1.77, 2.03], [1.21, 7.48, 7.0], [9.86, 7.09, 0.78], [9.88, 7.54, 8.94], [9.79, 8.69, 6.03], [2.91, 9.25, 3.0], [6.63, 1.97, 9.97], [7.21, 8.29, 8.21], [3.47, 9.72, 7.7], [11.0, 9.13, 3.01], [3.07, 0.01, 9.77], [6.35, 0.88, 6.6], [0.14, 5.38, 10.95], [7.85, 6.72, 2.82], [3.15, 9.61, 0.4], [6.07, 10.75, 8.88], [2.42, 6.3, 4.8], [0.79, 0.13, 7.55], [10.99, 1.59, 10.73], [4.26, 4.27, 3.92], [3.4, 4.29, 1.57], [4.28, 7.03, 1.25], [5.58, 10.61, 3.05], [4.41, 1.97, 0.51], [7.75, 2.77, 7.45], [10.59, 5.06, 8.68], [11.21, 10.3, 10.44], [10.93, 0.39, 4.87], [5.47, 2.18, 4.49], [8.27, 9.43, 3.79], [9.15, 0.1, 7.22], [0.43, 3.45, 1.96], [9.77, 5.74, 6.15], [1.15, 2.52, 4.57], [4.9, 8.19, 9.63], [7.16, 4.26, 4.92], [10.3, 6.56, 3.45], [9.75, 2.97, 5.5], [5.63, 10.57, 0.3]], "Zr": [[6.01, 6.44, 8.88], [7.45, 0.9, 8.34], [3.32, 3.58, 8.4], [9.31, 10.59, 5.36], [9.25, 8.33, 2.31], [3.33, 5.92, 2.94], [4.58, 9.28, 1.74], [7.62, 11.28, 2.51], [11.23, 3.48, 9.95], [8.25, 3.14, 1.47], [8.72, 5.56, 4.34], [5.4, 9.07, 7.45], [6.28, 6.4, 1.44], [0.23, 1.86, 6.45], [9.11, 5.98, 10.28], [10.58, 2.53, 3.43], [3.16, 9.17, 9.71], [3.0, 6.28, 6.77], [8.68, 7.34, 7.13], [7.36, 2.28, 5.45], [3.23, 2.73, 5.14], [10.37, 0.1, 0.77], [4.93, 2.89, 2.35], [5.55, 5.49, 5.34], [0.53, 6.86, 8.76], [2.89, 0.53, 7.65], [5.33, 0.1, 4.95], [6.62, 3.97, 10.41], [9.31, 4.09, 7.41], [11.06, 5.43, 1.73], [4.93, 0.75, 10.34], [6.58, 8.22, 4.2], [10.59, 0.29, 9.03]]}}, "density": {"method": "The volume that VASP's r²SCAN+rVV10 gave after the learned potential's quench.", "known_error": "It was 4% from the measured density (root mean square) in 45 oxide glasses and dense films.", "g_per_cm3": 5.59}, "thermal_conductivity": {"method": "Calculated by the harmonic theory of Allen and Feldman, in r²SCAN+rVV10 without spin, by our plane-wave PAW DFT code. That relaxed the cell's atoms again at its volume, to 0.003 eV/Å, and found its force constants by perturbation theory, at 500 eV and Γ. They were interpolated to 4×4×4 wavevectors, with the long-ranged forces of the Born charges. A mode's diffusivity sums its couplings to the others by the heat flux, and we gave that sum's delta function a Gaussian's standard deviation of 1 meV, which is four spacings of the lower half of the modes. The modes have Bose–Einstein statistics, and the structure is frozen at every temperature. Anharmonicity, the long free paths of sound waves, any electrons' heat and a film's interfaces are left out.", "known_error": "It usually reads low, and it failed its check on films. For about 55 bulk oxide glasses at room temperature, it gave a median 0.8 of the measured value, and 0.65 to 1.1 for eight in ten. About a quarter of those were measured as diffusivities, which we multiplied by our own heat capacities. For 19 oxide and nitride films the median was 0.8 too, but that range was 0.5 to 1.6, and it predicted the changes between one laboratory's films no better than assuming none. In–Zn and In–Ga–Zn oxides read 0.45 to 0.75, and no oxide of Hf or Zr could be checked. Other temperatures are nearly unchecked, and the cold values can be much lower still, as Si₃N₄'s was at 100 K.", "at_300_k_w_per_m_k": 0.913, "along_x_y_and_z_at_300_k_w_per_m_k": [0.879, 0.859, 1.0], "by_temperature_w_per_m_k": {"100 K": 0.455, "150 K": 0.635, "200 K": 0.763, "250 K": 0.851, "300 K": 0.913, "400 K": 0.989, "500 K": 1.03, "600 K": 1.05}}, "dielectric_response": {"method": "Perturbation theory in r²SCAN+rVV10 by our DFT code, on a shifted 2×2×2 mesh, with the ions' part from the harmonic modes at Γ. One soft mode can dominate that part in a cell.", "known_error": "These weren't themselves checked against measurements. In 356 oxide cells both constants were a median 2% above those of a method in VASP, whose static constant erred by about 25% against measured oxides. That one was 1.6 to 1.8 times too high for five of nine films with much La or Zr, and only 0.4 to 0.6 of the four highest measured constants, those of Nb₂O₅, SrTa₂O₆, LaLuO₃ and a bismuth borate.", "electronic_dielectric_constant": 5.55, "static_dielectric_constant": 27.1, "mean_born_charges_e": {"La": 4.34, "N": -3.39, "O": -2.72, "Zr": 4.97}}, "notes_on_the_results": {"remarks": ["1 of the 6 melts showed Bragg peaks at first, and ended amorphous only when cooled again, faster."]}, "run_times": ["r²SCAN+rVV10 relaxation, perturbation theory with a field and Allen–Feldman sums in our DFT code (104 atoms): 737 s on 16 vCPUs (AMD EPYC)."]}